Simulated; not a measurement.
{"title": "Co-reactant's ligand exchange, on α-cristobalite SiO₂(101) with 4.9 single silanols per nm²: first SiH(NMe₂)₃ binds at O–H and loses NMe₂ as HNMe₂; and in this step H₂O₂ replaces the grafted group's NMe₂ with OOH, releasing HNMe₂", "sort": "co-reactant's ligand exchange", "process": "Steps of this sort occur in a co-reactant's half-cycle of atomic layer deposition. These molecules and this surface are one of many combinations that were calculated for comparison, and need not be a working process.", "equation": "O–SiH(NMe₂)₂* + H₂O₂ → O–SiH(NMe₂)(OOH)* + HNMe₂", "notation": "A star marks what is bound to the surface. The atoms before a grafted atom count the surface's hydrogens that its ligands have taken, and it may be bonded to more. NMe₂ is dimethylamido.", "surface": "α-cristobalite SiO₂(101) with 4.9 single silanols per nm², carrying the product of O–H* + SiH(NMe₂)₃ → O–SiH(NMe₂)₂* + HNMe₂. Its Si atom is bonded to one O of the face's own", "molecules": ["SiH(NMe₂)₃, tris(dimethylamino)silane (3DMAS)", "H₂O₂, hydrogen peroxide", "HNMe₂, dimethylamine"], "series": [{"series": "on α-cristobalite SiO₂(101) with 4.9 single silanols per nm²: first SiHL₃ binds at O–H and loses L as HL; and in this step H₂O₂ replaces the grafted group's L with OOH, releasing HL", "what_changes": "the ligand L", "here": "NMe₂"}, {"series": "on α-cristobalite SiO₂(101) with 4.9 single silanols per nm²: first a precursor of Si binds at O–H and loses NMe₂ as HNMe₂; and in this step H₂O₂ replaces the grafted group's NMe₂ with OOH, releasing HNMe₂", "what_changes": "the rest of the precursor", "here": "SiH(NMe₂)₃"}, {"series": "on α-cristobalite SiO₂(101) with 4.9 single silanols per nm²: first SiH(NMe₂)₃ binds at O–H and loses NMe₂ as HNMe₂; and in this step HY replaces the grafted group's NMe₂ with Y, releasing HNMe₂", "what_changes": "the molecule HY", "here": "H₂O₂"}], "method": {"slab": "The slab was cut from the bulk crystal, with two sheets of tetrahedra. Its lowest layers are held at the bulk's places, and their cut bonds are capped with H. Its top was annealed with the learned potential PET-MAD-S 1.6, and r²SCAN+rVV10 then chose among several forms. The cell has r²SCAN+rVV10's own lattice constants. For this record DFT relaxed all but the 40 held atoms of the slab's 131 (Si₃₃C₄H₂₈N₂O₆₄), in a periodic cell of 12.86 by 12.86 Å at 99° (1.63 nm²) that is 25 Å high. Any DFT that went into making the slab beforehand, as for its lattice constants, was done in our DFT code, another plane-wave PAW code.", "dft": "Plane-wave PAW DFT in VASP 6.6.1, with a cutoff of 500 eV, the Γ point alone, Gaussian smearing of 0.01 eV and a dipole correction. Each gas is one molecule in a box, at the same cutoff. The PAW datasets are VASP's C_GW_new, H_GW, N_GW_new, O_GW_new and Si, whose projectors are applied in real space on slabs. Structures were converged on r²SCAN+rVV10's own forces, to 0.03 eV/Å unless a doubt says otherwise, by our optimiser, in which a learned potential only chooses the next point. Each energy is then a single point from a fresh start, with its total moment held at a whole number. Where a closed shell on a slab had orbitals that polarise easily, or a narrow gap, a start with opposed moments was tried too, and a triplet if that won, if the gap was narrow or, in r²SCAN+rVV10, if one atom had filled and empty levels close together. A molecule with a small gap was tried at other total moments. Other methods began from r²SCAN+rVV10's moments, and on a slab kept an open shell's total. The lowest state is given, and that search can miss a lower one. The values in HSE06-D3(BJ), rev-vdW-DF2 and RPBE are such single points on r²SCAN+rVV10's structures, and not those methods' own minima or saddles. RPBE has no dispersion term, so can put a state that dispersion binds, as it does a large adsorbed molecule, far too high. Short launches in RPBE start each run, seed its spins, and print the charges of r²SCAN+rVV10's orbitals, which they then hold still. Their energies and forces, of which VASP can warn, aren't used.", "search": "Paths were searched with the potential PET-MAD (PET-MAD-S 1.6, learned from r²SCAN without spin), with D3(BJ) added. From 6 choices of reacting atoms it relaxed 207 poses with the bonds half made, tried to climb from 32 of them to saddles, and drove the bonds from 20 other starts, and found 39 paths, repeats included. The choices were of these sorts: at the grafted Si, with the molecule's hydrogen going straight to the NMe₂; at the grafted Si, with the molecule's proton passed on by an OH bonded to one Si. A second learned potential made 153 further searches for saddles and relaxed 200 poses of the adsorbed gas. 7 of the lowest paths were then tried in DFT. The record gives one that runs downhill from the gas if there is one, and otherwise the lowest, preferring those without side reactions. Each saddle has a negative curvature in DFT, and was followed down on both sides. A lower path, or another reaction altogether, may exist. Any barrier between the gas and the path's start wasn't searched for in DFT.", "clusters": "A value “on a cluster” is the slab's in HSE06-D3(BJ), plus the named method's less HSE06-D3(BJ)'s on C2H16N2O4Si2, which is cut from each structure around the reacting atoms, with H on its 6 cut bonds. A gas is its own cluster. Those runs are PySCF's, all-electron and scalar-relativistic (X2C), with density fitting and no counterpoise correction. The functionals are in x2c-TZVPPall with added diffuse functions, and the VV10 and rVV10 terms are evaluated on densities that were converged without them. CCSD(T) is on restricted Hartree–Fock orbitals in x2c-TZVPPall, with a frozen core, and without the empty natural orbitals that MP2 and HSE06 hardly fill. MP2 adds those orbitals and the step to x2c-QZVPPall with diffuse functions, without extrapolating. Whatever the cluster leaves out, such as most of a molecule's binding by dispersion, stays the hybrid's. As a test of the cut, the change from r²SCAN+rVV10 to HSE06-D3(BJ) in the reaction energy differs by 0.06 eV between cluster and slab, or 19% of that value. In six other cases, ωB97M-V's values on a cluster lay a mean 0.07 eV (6%) from its values on the whole slab in our DFT code, mostly binding more, and 0.19 eV (25%) for one adsorption.", "zero_point_terms": "They are harmonic, from the vibrations of 20 atoms at and around the reacting bonds, with all the others held. Each is for r²SCAN+rVV10's own states, and needn't suit a method whose value is between others. DFT's are from central differences of 0.03 Å, which soften the turning of an X–H, so that a free H₂'s or HF's reads up to about 200i cm⁻¹. "}, "known_errors": ["This sort of step missed our check against measurements. Against 4 measured apparent activation energies, of silanes with silica's OH and of water with Al–CH₃, with zero-point terms added, r²SCAN+rVV10 was off by 0.27 eV on average (31% of their mean size), and too low in 2. On the same structures the error was 0.26 eV (30%) in HSE06-D3(BJ), 0.28 eV (33%) in rev-vdW-DF2, 0.48 eV (56%) in RPBE. Of 5 differences over 0.3 eV between those cases, r²SCAN+rVV10 had the right sign in 3, and was off by 0.45 eV (55%) on average. One reference was measured in supercritical CO₂, and one is our slope through two measured rates. No barrier of a metal precursor, or on a nitride, was checked. As a rough test of energies, one molecule's ligand exchanges in r²SCAN+rVV10 released this share of a whole cycle's measured heat, which includes the film's condensation: 72% for Al₂O₃. These checks, and any counts of repeated searches, are from calculations in our DFT code, another code. On our DFT code's structures for 81 cases, VASP's barriers and energies differed from that code's by a mean 0.016 eV in r²SCAN+rVV10 (1.4% of their mean size), by 0.009 eV or less in HSE06-D3(BJ) and RPBE (under 1%), and by 0.031 eV in rev-vdW-DF2 (3%). In the 38 quickest of 64 cases that were repeated whole, r²SCAN+rVV10's values differed by a median 0.013 eV (1%). But three of those searches ended with another path or site, and had values up to fourfold, or 1.5 eV, apart.", "In 97 random steps of this kind, searched with one potential, a second search with twice the tries found a path more than 0.1 eV lower, or one with no barrier, in 16, where barriers averaged 0.9 eV. Three slower ones hadn't ended, and neither search can find a mechanism that wasn't among its routes.", "In our DFT code, a finer k-mesh moved barriers and reaction energies by under 0.01 eV on average (under 1%), and by 0.17 eV at most.", "Energies are electronic ones, extrapolated to no smearing, with no zero-point, thermal or entropy terms and no spin–orbit coupling. They hold for this slab and coverage, and the slab's size wasn't varied for this case."], "doubts": ["Some of these results are doubtful; see the notes after them."], "reacting_bonds": {"site_and_mechanism": "at the grafted Si, with the molecule's proton passed on by an OH bonded to one Si", "bonds_to_form": ["Si112–O132", "H134–O98", "H101–N115"], "bonds_to_break": ["O132–H134", "O98–H101"], "bonds_free_to_break_or_stay": ["Si112–N115"]}, "outcome": "One saddle was found on the path.", "values": [{"quantity": "barrier", "definition": "The energy of the saddle less that of the adsorbed complex. The path itself starts 0.36 eV above the latter, and no barrier between those two was calculated.", "eV": null}, {"quantity": "saddle's energy from the gas", "definition": "The energy of the saddle less that of the reactants apart. It's negative where the saddle lies below the gas's level.", "eV": null}, {"quantity": "reverse barrier", "definition": "The energy of the saddle less that of the path's end.", "eV": null}, {"quantity": "adsorption energy", "definition": "The energy of the adsorbed complex less that of the reactants apart. It's negative where the gas binds, before it reacts. Only places near the reacting sites were searched.", "eV": {"r²SCAN+rVV10": -0.77, "CCSD(T) on a cluster": -0.67, "HSE06-D3(BJ)": -0.69, "rev-vdW-DF2": -0.69, "RPBE": -0.25, "ωB97M-V on a cluster": -0.67}, "agreement": "The slab's 3 methods with dispersion agree on the sign, and span 0.08 eV, or 10% of r²SCAN+rVV10's value. RPBE, without dispersion, has the same sign as r²SCAN+rVV10.", "zero_point_term_to_add_eV": {"r²SCAN+rVV10": 0.08}}, {"quantity": "reaction energy", "definition": "The energy of the products apart less that of the reactants apart. It's negative where the step releases energy. The surface after was relaxed from this path's end, and may not be in its lowest form.", "eV": {"r²SCAN+rVV10": -0.29, "CCSD(T) on a cluster": -0.24, "HSE06-D3(BJ)": -0.2, "rev-vdW-DF2": -0.22, "RPBE": -0.43, "ωB97M-V on a cluster": -0.23}, "agreement": "The slab's 3 methods with dispersion agree on the sign, and span 0.09 eV, or 31% of r²SCAN+rVV10's value. RPBE, without dispersion, has the same sign as r²SCAN+rVV10.", "zero_point_term_to_add_eV": {"r²SCAN+rVV10": 0.04}}, {"quantity": "reaction energy to the lowest product found", "definition": "The same equation's energy, to the lowest product of a separate search over sites and conformers, which a learned potential proposed and DFT relaxed. No path to that product was calculated. This case's series take this value. Its route or site, before it relaxed: at the grafted Si, with the molecule's proton passed on by an OH bonded to one Si. In it O105 is bonded to H134 and Si82; Si112 is bonded to H113, O104, O132 and N115; O132 is bonded to O133 and Si112; H134 is bonded to O105.", "eV": {"r²SCAN+rVV10": -0.52, "HSE06-D3(BJ)": -0.38, "rev-vdW-DF2": -0.43, "RPBE": -0.55}, "agreement": "The slab's 3 methods with dispersion agree on the sign, and span 0.14 eV, or 27% of r²SCAN+rVV10's value. RPBE, without dispersion, has the same sign as r²SCAN+rVV10."}, {"quantity": "reaction energy before anything leaves", "definition": "The energy of the path's end less that of the reactants apart.", "eV": {"r²SCAN+rVV10": -0.83, "CCSD(T) on a cluster": -0.68, "HSE06-D3(BJ)": -0.59, "rev-vdW-DF2": -0.7, "RPBE": -0.06, "ωB97M-V on a cluster": -0.67}, "agreement": "The slab's 3 methods with dispersion agree on the sign, and span 0.24 eV, or 29% of r²SCAN+rVV10's value. RPBE, without dispersion, has the same sign as r²SCAN+rVV10.", "zero_point_term_to_add_eV": {"r²SCAN+rVV10": 0.16}}, {"quantity": "desorption energy of what leaves", "definition": "The energy of the products apart less that of the path's end. It includes the surface's relaxation afterwards, and no barrier to it was searched for.", "eV": {"r²SCAN+rVV10": 0.53, "CCSD(T) on a cluster": 0.44, "HSE06-D3(BJ)": 0.4, "rev-vdW-DF2": 0.48, "RPBE": -0.37, "ωB97M-V on a cluster": 0.44}, "agreement": "The slab's 3 methods with dispersion agree on the sign, and span 0.13 eV, or 25% of r²SCAN+rVV10's value. RPBE, without dispersion, has the opposite sign to r²SCAN+rVV10.", "zero_point_term_to_add_eV": {"r²SCAN+rVV10": -0.12}}], "notes": ["No rate is given, since the barrier or the vibrations that were calculated don't support one.", "HSE06-D3(BJ)'s exact exchange is on VASP's coarser grid (PRECFOCK = Fast). "], "states": {"about": "All of these are r²SCAN+rVV10's, unless a key names another method. An atom's number is its place in the cell, and a bonded neighbour is any atom within about 1.3 times the sum of the covalent radii, which at a saddle can be a mere contact. Energies count from the surface before the step, with any arriving gas far away. An imaginary wavenumber is from DFT's curvature along a direction that the optimiser's model gave, so its size is roughly a lower limit. Stiff vibrations are the harmonic ones above 1300 cm⁻¹, of the atoms around the reacting bonds alone. A slab's gap and edges are those of the whole thin slab at its k-points, surface states and underside included, so they aren't the material's own. Where a molecule has no bound empty level, its LUMO is a state of its box. The dipole is the whole cell's, and is positive where its positive end is on top. Bader's charges are from VASP's smooth valence density, in basins that critic2 found, and in tests lay up to 0.23 e from those of our DFT code (about 6% of Si's, and 10% of H's). ", "in_order": [{"state": "the surface before the step", "is": "a minimum", "lengths_Å": {"H101–N115": 1.6, "O98–H101": 1.03, "Si112–N115": 1.76}, "bonded_neighbours_Å": {"O98": "H101 1.03, Si74 1.62", "H101": "O98 1.03", "Si112": "H113 1.48, O104 1.63, N124 1.69, N115 1.76", "N115": "C116 1.47, C114 1.47, Si112 1.76"}, "bader_charges_e": {"O98": -1.51, "H101": 0.65, "Si112": 3.01, "N115": -1.5}, "gap_eV": {"r²SCAN+rVV10": 4.43, "HSE06-D3(BJ)": 5.27}, "band_edges_from_the_vacuum_eV": {"r²SCAN+rVV10": {"highest_filled": -5.45, "lowest_empty": -1.02}, "HSE06-D3(BJ)": {"highest_filled": -6.13, "lowest_empty": -0.86}}, "dipole_e_Å": 0.43}, {"state": "the arriving gas", "is": "a molecule of H₂O₂", "lengths_Å": {"O132–H134": 0.97}, "stiff_vibrations_per_cm": [1327, 1430, 3727, 3729], "bonded_neighbours_Å": {"O132": "H134 0.97, O133 1.45", "H134": "O132 0.97"}, "bader_charges_e": {"O132": -0.61, "H134": 0.61}, "homo_lumo_gap_eV": {"r²SCAN+rVV10": 5.93, "HSE06-D3(BJ)": 7.35}}, {"state": "the adsorbed complex", "is": "a minimum off the path, the lowest that was found with the gas whole, which may lie at another site", "energy_eV": -0.77, "lengths_Å": {"O132–H134": 0.98, "O133–H102": 1.83, "H135–O100": 1.87}, "bonded_neighbours_Å": {"O100": "H103 0.97, Si76 1.64", "H102": "O99 0.98", "O132": "H134 0.98, O133 1.45", "O133": "H135 0.98, O132 1.45", "H134": "O132 0.98", "H135": "O133 0.98"}, "bader_charges_e": {"O100": -1.49, "H102": 0.68, "O132": -0.65, "O133": -0.71, "H134": 0.65, "H135": 0.68, "sum over the atoms from the gas": -0.03}, "gap_eV": {"r²SCAN+rVV10": 4.81, "HSE06-D3(BJ)": 5.69}, "dipole_e_Å": 0.42}, {"state": "the path's start", "is": "a minimum", "energy_eV": -0.41, "lengths_Å": {"Si112–O132": 3.25, "H134–O98": 2.11, "H101–N115": 1.74, "O132–H134": 0.98, "O98–H101": 1.0, "Si112–N115": 1.74}}, {"state": "the saddle", "is": "a saddle", "energy_eV": -0.2, "lengths_Å": {"Si112–O132": 2.45, "H134–O98": 1.38, "H101–N115": 1.09, "O132–H134": 1.07, "O98–H101": 1.5, "Si112–N115": 1.86}, "angles_deg": {"H134–O132–Si112": 104, "N115–Si112–O132": 77, "O132–H134–O98": 163, "H101–O98–H134": 74, "O98–H101–N115": 175, "Si112–N115–H101": 109}, "bonded_neighbours_Å": {"O98": "Si74 1.59", "H101": "N115 1.09", "Si112": "H113 1.49, O104 1.61, N124 1.74, N115 1.86", "N115": "H101 1.09, C116 1.48, C114 1.49, Si112 1.86", "O132": "H134 1.07, O133 1.46", "H134": "O132 1.07"}, "bader_charges_e": {"O98": -1.51, "Si112": 3.0, "N115": -1.44, "O132": -0.7, "H134": 0.67}, "gap_eV": {"r²SCAN+rVV10": 5.31, "HSE06-D3(BJ)": 6.05}, "dipole_e_Å": 1.06}, {"state": "the path's end", "is": "a minimum", "energy_eV": -0.83, "lengths_Å": {"Si112–O132": 1.8, "H134–O98": 0.99, "H101–N115": 1.02, "O132–H134": 1.69, "O98–H101": 2.35, "Si112–N115": 2.0}, "bonded_neighbours_Å": {"O98": "H134 0.99, Si74 1.62", "H101": "N115 1.02", "Si112": "H113 1.50, O104 1.65, O132 1.80, N124 1.76, N115 2.00", "N115": "H101 1.02, C116 1.47, C114 1.48, Si112 2.00", "O132": "O133 1.47, Si112 1.80", "H134": "O98 0.99"}, "bader_charges_e": {"O98": -1.52, "H101": 0.48, "Si112": 3.04, "N115": -1.31, "O132": -0.78, "H134": 0.69}, "gap_eV": {"r²SCAN+rVV10": 4.48, "HSE06-D3(BJ)": 5.43}, "dipole_e_Å": 0.82}, {"state": "the surface after the step", "is": "a minimum", "lengths_Å": {"Si112–O132": 1.69, "H134–O98": 0.97, "O132–H134": 1.82}, "stiff_vibrations_per_cm": [1438, 2308, 3381, 3614], "bonded_neighbours_Å": {"O98": "H134 0.97, Si74 1.61", "Si112": "H113 1.47, O104 1.62, O132 1.69, N124 1.70", "O132": "O133 1.46, Si112 1.69", "H134": "O98 0.97"}, "bader_charges_e": {"O98": -1.5, "Si112": 3.02, "O132": -0.84, "H134": 0.69}, "gap_eV": {"r²SCAN+rVV10": 4.44, "HSE06-D3(BJ)": 5.82}, "band_edges_from_the_vacuum_eV": {"r²SCAN+rVV10": {"highest_filled": -6.39, "lowest_empty": -1.95}, "HSE06-D3(BJ)": {"highest_filled": -7.08, "lowest_empty": -1.26}}, "dipole_e_Å": 0.42}, {"state": "the leaving gas", "is": "a molecule of C₂H₇N", "lengths_Å": {"H101–N115": 1.01}, "bonded_neighbours_Å": {"H101": "N115 1.01", "N115": "H101 1.01, C114 1.45, C116 1.45"}, "bader_charges_e": {"H101": 0.39, "N115": -1.13}, "homo_lumo_gap_eV": {"r²SCAN+rVV10": 5.11, "HSE06-D3(BJ)": 5.58}}]}, "structures": {"about": "Positions in Å of the reacting groups and the atoms that hold them, with the vacuum along +z. The slab is periodic in its plane, so two bonded atoms may be printed a cell apart. The minima and saddles are r²SCAN+rVV10's.", "the path's start": "Si74 1.21 10.65 12.40; O98 1.46 11.37 13.84; H101 2.07 10.96 14.52; O104 4.89 11.51 14.16; Si112 4.60 11.08 15.69; H113 5.57 10.01 16.04; C114 2.82 9.01 15.73; N115 2.98 10.46 15.91; C116 2.04 10.95 16.91; H117 3.54 8.62 15.01; H118 1.81 8.79 15.36; H119 2.96 8.47 16.68; H120 2.16 10.43 17.87; H121 1.02 10.77 16.57; H122 2.15 12.02 17.07; N124 4.80 12.47 16.73; O132 3.16 13.81 14.66; O133 2.73 14.08 16.02; H134 2.56 13.08 14.39; H135 3.42 13.52 16.49", "the saddle": "Si74 1.20 10.64 12.49; O98 1.28 11.20 13.98; H101 2.18 10.75 15.09; O104 4.87 11.61 14.18; Si112 4.41 11.54 15.71; H113 5.33 10.58 16.38; C114 3.17 9.07 15.72; N115 2.87 10.51 15.91; C116 2.15 10.71 17.19; H117 3.74 8.93 14.80; H118 2.22 8.53 15.65; H119 3.75 8.69 16.56; H120 2.81 10.45 18.02; H121 1.28 10.05 17.20; H122 1.82 11.74 17.27; N124 4.55 12.99 16.67; O132 2.67 13.01 14.83; O133 2.03 13.59 16.00; H134 1.93 12.34 14.42; H135 2.85 13.58 16.57", "the path's end": "Si74 1.20 10.59 12.43; O98 1.20 11.14 13.95; H101 2.09 11.11 16.12; O104 4.87 11.69 14.22; Si112 4.36 12.12 15.73; H113 5.33 11.29 16.54; C114 3.31 9.49 15.90; N115 3.02 10.83 16.45; C116 3.01 10.81 17.93; H117 3.23 9.51 14.82; H118 2.61 8.76 16.31; H119 4.33 9.21 16.17; H120 4.02 10.58 18.27; H121 2.31 10.05 18.29; H122 2.71 11.79 18.30; N124 4.76 13.65 16.49; O132 2.92 12.88 14.98; O133 2.10 13.46 16.07; H134 1.81 11.87 14.20; H135 2.85 13.85 16.60"}, "notes_on_the_results": {"doubts": ["Another proposed path, which might be lower, came to nothing in DFT. It reacted in another way first."]}, "run_times": ["search for the lowest product with the learned potential PET-MAD and D3(BJ), 2 runs (135 to 141 atoms): 679 to 885 s each on 16 vCPUs (AMD EPYC).", "first guesses at the step's saddles with the learned potential PET-MAD and D3(BJ), 2 runs (135 to 141 atoms): 659 to 808 s each on 16 vCPUs (AMD EPYC).", "relaxations with a learned potential, and not DFT, 3 runs (125 to 135 atoms): 47 to 60 s each on one shared H100.", "checks of the proposed structures with the learned potential PET-MAD and D3(BJ), 3 runs (135 to 141 atoms): 99 to 474 s each on 8 vCPUs (AMD EPYC).", "search for the step's paths with the learned potential PET-MAD and D3(BJ) (135 atoms): 7,970 s on 16 vCPUs (AMD EPYC).", "searches for saddles and their ends with a learned potential, and not DFT, 3 runs (135 atoms): 30 to 428 s each on one shared H100.", "single points of a molecule or a capped cluster in HSE06-D3(BJ), ωB97M-V, r²SCAN+rVV10, in a triple-zeta basis, in PySCF, 7 runs (4 to 26 atoms): 15 to 381 s each on 8 vCPUs (AMD EPYC).", "CCSD(T) of a molecule or a capped cluster in a triple-zeta basis, with MP2 in a quadruple-zeta one, in PySCF, 5 runs (16 to 26 atoms): 223 to 2,074 s each on 16 vCPUs (AMD EPYC).", "CCSD(T) of a molecule or a capped cluster in a triple-zeta basis, with MP2 in a quadruple-zeta one, in PySCF, 2 runs (4 to 10 atoms): 10 to 18 s each on 8 vCPUs (AMD EPYC)."]}